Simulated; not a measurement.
{"formula": "SrBeF4", "space_group": "P2_1/c", "property": "effective masses", "method": {"name": "r²SCAN without spin–orbit coupling or phonons, as the bare bands' conductivity masses, averaged over each edge's carriers at 300 K", "program": "The DFT code and BoltzTraP2 26.3.1", "known_error": "We have no test on bands as narrow as its holes', whose masses depend strongly on the functional, and whose real carriers often hop as small polarons, while in our tests the electrons' masses of 12 semiconductors were 8% off HSE06's."}, "notes": ["A carrier's mass is the harmonic mean over directions.", "The distance to the next band is the least at one k-point, among the states within 0.1 eV of the edge.", "Values are capped at 50 mₑ. A heavier mass is only rough, and the interpolation's noise can make it far too light.", "The remaining notes are on the crystal's structure and ground state.", "The gap of a halide in r²SCAN is typically 25 to 35% too narrow, by our tests."], "structure": {"cell": {"a": 5.315, "b": 8.209, "c": 8.572, "beta": 127.76}, "sites": [["Sr", "4e", 0.0357, 0.1907, 0.3334], ["Be", "4e", 0.4318, 0.5475, 0.6835], ["F", "4e", 0.2064, 0.0889, 0.6794], ["F", "4e", 0.2395, 0.6811, 0.528], ["F", "4e", 0.3036, 0.5464, 0.8047], ["F", "4e", 0.4105, 0.1221, 0.1009]], "relaxed_in": "r²SCAN", "starting_structure": "a calculated one from the Materials Project"}, "values": {"electron_mass_mₑ": 0.55, "electron_masses_by_direction_mₑ": {"at 15° from a": 0.52, "along b": 0.56, "at 15° from the normal to the ab plane": 0.59}, "electron_density_of_states_mass_mₑ": 0.55, "effective_density_of_conduction_states_at_300_K_per_cm3": 1e+19, "conduction_bottom_at": "Γ", "distance_to_the_next_conduction_band_eV": 1.42, "hole_mass_mₑ": 10, "hole_masses_by_direction_mₑ": {"at 10° from a": 4.5, "at 10° from the normal to the ab plane": 19, "along b": "over 50"}, "hole_density_of_states_mass_mₑ": 15, "effective_density_of_valence_states_at_300_K_per_cm3": 1.4e+21, "valence_top_at": "Γ", "distance_to_the_next_valence_band_eV": 0.0}, "ground_state": {"method": "r²SCAN", "program": "dft", "energy_above_hull_meV_per_atom": 7, "magnetic_order": "none"}, "notes_on_the_results": {"notes": ["Holes, whose edge lies at Γ: 4.49 mₑ at 10° from a, 19.1 at 10° from the normal to the ab plane and 76 along b, with a harmonic mean of 10.4. Their density-of-states mass, with all bands and valleys, is 14.8 mₑ. At the edge's own wavevector, the next band lies 0.05 eV lower. Among the states within 0.1 eV of the edge, that vertical distance falls to zero.", "The remaining notes are on the crystal's structure and ground state.", "The crystal lies 7 meV per atom above another structure of this formula, one built by analogy with a form of SrBeH₄, in space group P2_1/c too but with its atoms arranged differently."]}, "run_times": {"this_property": ["r²SCAN single point with band energies, 5 runs (24 atoms, 36 k-points): from 9 s (bands at 62 k-points) to 33 s (bands at 320 k-points) on 16 vCPUs (AMD EPYC), summing to 1.7 min.", "BoltzTraP2, band interpolation and Boltzmann transport (24 atoms, 13 bands, 506 irreducible k-points): 7 s on 4 vCPUs (Intel Xeon).", "Together these used 27 vCPU-minutes."]}}